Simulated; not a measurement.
{"formula": "Y3Au4Al2", "space_group": "Amm2", "property": "Bader charges", "method": {"name": "r²SCAN, with Bader's analysis of the density", "program": "our DFT code", "known_error": "In our tests on over 100 crystals, our DFT code's and VASP's mean charges of an element differed by 0.01 e in the median, and by about 0.3 e at most, in perchlorates, where our DFT code's match a calculation with all the electrons."}, "notes": ["Sites are numbered by element in the order of the structure's list, and are given only where an element's atoms differ by 0.05 e or more.", "A Bader charge is not an oxidation state: in a salt it's usually smaller, and in an alloy it also counts how the atoms share the space.", "Our own script averages the atoms' charges, and gives any maximum of the density on a bond between two like atoms of a non-metal or metalloid to those atoms.", "Electrons between the atoms, as in an electride, count as an atom's unless the density has a maximum there.", "The values leave out spin–orbit coupling."], "values": {"mean_charges_e": {"Y": 1.78, "Au": -1.94, "Al": 1.22}, "charges_of_unlike_sites_e": {"Au1": -2.41, "Au2": -1.11, "Au3": -2.12}, "mean_basin_volumes_Å3": {"Y": 15.2, "Au": 29.8, "Al": 12.1}}, "structure": {"cell": {"a": 3.933, "b": 12.636, "c": 7.598}, "sites": [["Y", "2a", 0, 0, 0], ["Y", "4d", 0, 0.1923, 0.3663], ["Au", "2a", 0, 0, 0.6083], ["Au", "2b", 0.5, 0, 0.315], ["Au", "4e", 0.5, 0.178, 0.0609], ["Al", "4e", 0.5, 0.1235, 0.7059]], "relaxed_in": "r²SCAN", "starting_structure": "a calculated one, made by putting other elements into a structure from the Materials Project or the Crystallography Open Database and relaxing it with the learned potential PET-OMat"}, "ground_state": {"method": "r²SCAN", "program": "our DFT code", "energy_above_hull_meV_per_atom": 17, "magnetic_order": "none"}, "notes_on_the_results": {"notes": ["The remaining notes are on the crystal's structure and ground state.", "Another structure of this formula, one from Alexandria in space group C2/m, lies 6 meV per atom below the crystal."]}, "run_times": {"this_property": ["Our DFT code, r²SCAN single point with Bader charges (9 atoms, 448 k-points): 44 s on 4 vCPUs (AMD EPYC)."]}}